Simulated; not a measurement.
{"film": "amorphous Ga–Zn oxide (Ga:Zn = 5:1)", "defect": "an oxygen vacancy", "method": "Plane-wave PAW DFT in VASP 6.6.1, with the potentials In_d, Ga_d_GW, Zn, O and H, at 450 eV, in a periodic amorphous cell of about 72 metal atoms, made self-consistent at the one k-point (¼, ¼, ¼). Each run begins with a rough one in PBEsol, which in a charged cell gives a BRMIX warning, as it starts from neutral atoms. Every run is a single point at a structure that r²SCAN relaxed in our DFT code, in a cell that a learned potential had quenched. A defect's structure is a minimum from a search about one site. It needn't be the lowest there, nor its charge the stable one. The cell has one defect for about 100 O, and a uniform background cancels any charge. Its O are matched to the perfect film's by the least movement, which also names any vacant site, and a distance from the defect is from the nearest of that site and its H. r²SCAN and LAK are meta-GGAs, and HSE06 is a screened hybrid. A quadrupole coupling, as NMR sees it, is C_Q = eQV_zz/h, where V_zz is the largest principal value in size of the electric field gradient at the nucleus, with the atoms at rest and no spin. η is that tensor's asymmetry, from 0 to 1, and near 1 the sign of C_Q means little. Q is 2.85783 for ²H, −25.58 for ¹⁷O, 772 for ¹¹⁵In, 107 for ⁷¹Ga and 122 for ⁶⁷Zn, in mb (Pyykkö, Mol. Phys. 116, 1328, 2018), the last good to 8%. The cores are frozen, so their polarisation is left out. The atoms described are any H, any hydroxyl's O, the nearest metal to any H on metal and, where electrons are trapped, the nearby metal or pair of metals whose spheres gain most s electrons in r²SCAN. Beside an H, those must also match the metals that hold the electrons in our DFT code. If that leaves no O or no metal, the most changed one is added, which is that within 4 Å whose 1s level the defect moves most, up or down. In, Ga and Zn count as bonded to O within 2.65, 2.35 and 2.5 Å, and to H within 2.45, 2.2 and 2.25, and H to O within 1.3.", "film's_making": "The film is modelled by 8 cubic, periodic and stoichiometric cells of 174 atoms, with no surface and no hydrogen of their own. A learned potential cooled each from a melt, at 10 K/ps from 1,900 to 700 K, at no pressure. r²SCAN relaxed the cells to zero pressure, though a cube keeps a shear stress of about 1 GPa, and aged them: it put a vacancy (neutral, and +2) or a proton at each O, or a hydride beside each metal atom, relaxed, undid that and relaxed again, and kept any form that was over 0.04 eV lower with no O–O or metal–metal bond. A wider search can still find lower ones. A sputtered or ALD film isn't made so, and its structure may differ.", "known_errors": "Against PySCF's r²SCAN with all electrons in 11 small molecules, the gradients at In, Ga and Zn were on average 10 to 12% too small with the usual potentials, and 2 to 4% with semicore ones, which free the next s and p shells. With either they were about 4% too small at O, and 3% too large at H. In four cells of amorphous InGaZnO₄, semicore potentials raised In's by 10%, Ga's by 9% and Zn's by 4%. No value here is corrected for that. In five defects' cells with the usual potentials, a cutoff of 600 eV or four k-points moved an element's in r²SCAN by under 1% on average. No larger cell was tried, and no second code has repeated a film.", "lab_check": "Against seven measured couplings of Zn, Ga and O in crystalline oxides and hydroxides, r²SCAN's median miss was 20%, which misses our bar of 15%, LAK's 20% and HSE06's 18%. r²SCAN's were 20 to 26% too small at three Ga, 43% at the one Zn, and up to 17% too large at three O. With semicore potentials, which we tried afterwards, its median miss was 18%. We found none at In or H, or in a film.", "series": "Quadrupole couplings: oxygen vacancies in amorphous Ga–Zn oxide (Ga:Zn = 5:1)", "cell": {"name": "cell 1, site 136", "atoms_with_no_defect": "Ga60 Zn12 O102", "side_Å": 12.77, "film's_density_g/cm³": 5.2}, "charge": "+2", "metals_about_the_vacant_site_in_the_perfect_film": "GaZn2", "atoms_within_4_Å_of_the_defect_or_described_below,_by_their_numbers_in_this_cell,_xyz_in_Å": "the vacant site: 0.00 0.00 0.00; Ga 20: -0.90 1.12 1.78; O 155: 0.92 0.81 2.33; O 133: -0.28 2.57 0.67; O 126: -2.56 0.91 0.68; O 137: -2.31 -1.55 -0.46; Zn 60: 1.94 -1.96 -0.76; Ga 46: 1.83 -0.75 2.13; Zn 68: -2.64 0.11 -1.24; O 101: -1.51 -0.54 2.48; O 81: 0.36 -2.81 -1.25; O 124: 2.92 -0.91 0.65; Ga 8: 1.45 2.91 0.02; O 170: -1.65 0.62 -2.82; Ga 33: -2.79 -1.24 1.32; O 89: 2.68 1.85 -0.77; O 80: 0.77 -2.23 2.57; Ga 59: -1.48 -2.84 -1.40; O 121: 2.81 -0.83 -2.05; O 93: -0.13 3.03 -2.12; Ga 4: 3.76 0.35 -1.02", "about_this_form": ["A wider search in r²SCAN has since found a lower form at this site and charge."], "nuclei": [{"nucleus": "¹⁷O of atom 124", "is": "the most changed O within 4 Å", "neighbours_(and_how_many_O_each_metal_has)": "Ga at 1.85 Å (4 O), Ga at 1.96 Å (4 O), Zn at 2.01 Å (4 O), Ga at 2.25 Å (5 O)", "from_the_defect_Å": 3.12, "in_the_perfect_film": "Ga at 1.83 Å (4 O), Ga at 1.93 Å (4 O), Ga at 2.13 Å (5 O), Zn at 2.24 Å (4 O)", "moved_from_there_Å": 0.07, "in_the_perfect_film_in_r²SCAN": {"C_Q_MHz": 4.03, "η": 0.99}, "C_Q_MHz": {"r²SCAN": -3.42, "LAK": -3.23, "HSE06": -3.57}, "η": {"r²SCAN": 0.32, "LAK": 0.3, "HSE06": 0.33}}, {"nucleus": "⁷¹Ga of atom 20", "is": "the most changed metal within 4 Å", "neighbours": "O at 1.90, 1.92, 1.93, 1.95 and 2.00 Å; nearest metal Ga at 2.89 Å", "from_the_defect_Å": 2.28, "in_the_perfect_film": "O at 1.88, 1.92, 1.93, 1.93 and 2.11 Å; nearest metal Zn at 2.81 Å", "moved_from_there_Å": 0.42, "in_the_perfect_film_in_r²SCAN": {"C_Q_MHz": -10.9, "η": 0.59}, "C_Q_MHz": {"r²SCAN": 24.4, "LAK": 24.5, "HSE06": 25.1}, "η": {"r²SCAN": 0.42, "LAK": 0.42, "HSE06": 0.42}}], "other_atoms_within_4_Å": {"columns": "the atom (and its neighbours), its distance from the defect in Å, C_Q in MHz in the perfect film in r²SCAN, the same here in r²SCAN, LAK and HSE06, and η here in r²SCAN", "rows": ["O 155 (Ga3) 2.64 5.87 6.41 6.14 6.51 0.36", "O 133 (Ga3) 2.67 6.92 6.95 6.60 7.12 0.21", "O 126 (Ga3Zn) 2.80 -2.72 3.50 3.38 3.57 0.59", "O 137 (Ga2Zn) 2.82 -4.79 4.66 -4.15 4.93 0.93", "Zn 60 (4 O) 2.86 36.2 -24.5 -24.6 -25.7 0.99", "Ga 46 (4 O) 2.91 22.8 20.1 20.1 20.7 0.63", "Zn 68 (4 O) 2.92 27.2 -23.3 -23.4 -24.0 0.90", "O 101 (Ga3) 2.95 5.94 5.50 5.20 5.65 0.26", "O 81 (Ga2Zn) 3.10 5.78 6.71 6.30 6.87 0.54", "Ga 8 (4 O) 3.26 -20.0 -15.5 -15.6 -16.0 0.93", "O 170 (Ga2Zn) 3.32 6.01 5.57 5.23 5.73 0.51", "Ga 33 (5 O) 3.33 17.0 14.6 14.7 14.9 0.52", "O 89 (Ga3) 3.35 5.76 5.72 5.37 5.88 0.78", "O 80 (Ga3) 3.48 5.57 5.48 5.21 5.64 0.89", "Ga 59 (4 O) 3.49 17.1 13.1 13.0 13.6 0.64", "O 121 (Ga2Zn) 3.58 5.83 5.23 4.81 5.42 0.84", "O 93 (Ga2) 3.70 5.57 5.28 4.89 5.44 0.69", "Ga 4 (5 O) 3.91 12.8 16.7 16.9 17.3 0.42"]}, "run_times": ["r²SCAN ground state, with core levels and field gradients, in VASP, 2 runs (173 to 174 atoms): 538 to 551 s each on 16 vCPUs (Intel Xeon).", "LAK ground state, with core levels and field gradients, in VASP (173 atoms): 843 s on 16 vCPUs (AMD EPYC).", "HSE06 ground state, with core levels and field gradients, in VASP (173 atoms): 2,390 s on 16 vCPUs (AMD EPYC)."]}